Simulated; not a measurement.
{"formula": "SrGa4Se7", "space_group": "Pmn2_1", "property": "refractive index and optical absorption", "method": {"name": "r²SCAN+rVV10 by independent particles, moved to HSE06's gap, without excitons, local fields, phonons or spin–orbit coupling", "program": "dft", "known_error": "In our tests on 54 crystals with direct gaps over 1.2 eV, it missed the refractive index measured below the gap by 3% on average, while Abbe numbers were about a quarter too high, and absorption near the edge was often only half the measured."}, "notes": ["The onsets share the error of HSE06's gap. In our tests on 150 semiconductors to which it gave 1 to 4 eV, HSE06 missed the measured gap by 0.3 eV on average, and was up to about 1 eV too narrow in ionic ones.", "The remaining notes are on the crystal's structure and ground state.", "The gap in r²SCAN+rVV10 is typically 20 to 30% too narrow, by our tests."], "structure": {"cell": {"a": 15.416, "b": 6.497, "c": 6.24}, "sites": [["Sr", "2a", 0, 0.1157, 0], ["Ga", "4b", 0.1211, 0.6608, 0.3009], ["Ga", "4b", 0.2507, 0.8232, 0.8141], ["Se", "2a", 0, 0.8528, 0.4351], ["Se", "4b", 0.1129, 0.6973, 0.9189], ["Se", "4b", 0.1122, 0.3107, 0.4128], ["Se", "4b", 0.2421, 0.1853, 0.9201]], "relaxed_in": "r²SCAN+rVV10", "starting_structure": "a calculated one from the Alexandria database"}, "values": {"refractive_index_at_long_wavelengths": 2.53, "electronic_permittivity": 6.39, "refractive_index_at_589_nm": 2.71, "refractive_index_at_589_nm_by_polarisation": {"along a": 2.78, "along b": 2.7, "along c": 2.65}, "birefringence_at_long_wavelengths": 0.104, "birefringence_at_589_nm": 0.13, "abbe_number": 10, "onset_of_direct_absorption_at_1_per_μm_eV": 2.91, "onset_above_band_gap_eV": 0.15, "onset_of_direct_absorption_at_10_per_μm_eV": 3.31, "direct_absorption_at_589_nm_per_μm": 0, "efficiency_of_an_ideal_solar_cell_0.5_μm_thick_by_direct_absorption_percent": 5.7}, "ground_state": {"method": "r²SCAN+rVV10", "program": "dft", "energy_above_hull_meV_per_atom": 43, "magnetic_order": "none"}, "notes_on_the_results": {"notes": ["Every transition is moved up by 0.47 eV, which makes the least direct gap 2.77 eV, as in HSE06. That is also its band gap, to within 0.02 eV.", "The transition across r²SCAN+rVV10's least direct gap, at Γ, is allowed: its Kane energy 2|p|²/m is 1.09 eV, as a mean over polarisations (0.00 along a, 3.3 along b and 0.00 along c). Another strong transition lies only 0.07 eV higher, and isn't counted.", "Some polarisation reaches 1 per μm at 2.84 eV, and at 2.99 eV all of them do, a spread of 0.15 eV. By axis, it is first reached at 2.95 eV along a, 2.84 eV along b and 2.99 eV along c.", "Up to 10 eV, the mean ε₂, smoothed by 0.1 eV, has a peak of 11 at 5.6 eV.", "Sunlight (AM1.5G) offers 3.4 mA/cm² above the band gap of 2.76 eV, of which a film 500 nm thick on a mirror, with no reflection at its front, absorbs 2.5. With only the radiative loss of a perfect absorber with that gap, a film's efficiency would be 5.7%."]}, "run_times": {"this_property": ["HSE06 single point with band energies (24 atoms, 18 k-points, bands at 8 k-points): 68 s on 32 vCPUs (AMD EPYC).", "r²SCAN+rVV10 single point with independent-particle optics (24 atoms, 36 k-points, 18-point k-mesh for the optics, 297 bands, k·p interpolation between the k-points): 4.7 min on 4 vCPUs (AMD EPYC).", "r²SCAN+rVV10 single point with independent-particle optics (24 atoms, 36 k-points, 1 k-point for the optics, 53 empty bands): 43 s on 16 vCPUs (AMD EPYC).", "Together these used 67 vCPU-minutes."]}}